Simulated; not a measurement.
{"formula": "Ca2MgS3", "space_group": "P-3m1", "property": "lattice thermal conductivity", "of": {"temperature_K": 300}, "method": {"name": "the phonons' Boltzmann equation with three-phonon, four-phonon and isotope scattering, and wave-like tunnelling between branches, on forces from r²SCAN", "program": "The DFT code, phono3py 4.13 and FourPhonon 1.3, with our own scripts for the force constants", "known_error": "In our test of r²SCAN near 300 K on 44 crystals that are bonded in three dimensions, it lay typically 13% above single crystals' measured values and 50% above polycrystals', and one in ten was off by a factor of 2."}, "notes": ["Ca and Mg are ordered here on sites with like surroundings, over which a real sample may mix them at random. The conductivity is the ordered model's. Scattering by disorder is left out, so the disordered alloy's may be several times lower, above all where it mixes unlike masses.", "The conductivity is a mean over directions, for the perfect lattice as it is at 0 K, whether or not that survives to this temperature.", "The force constants were fitted to the forces in 124 randomly displaced supercells, with Born charges found by perturbation theory with r²SCAN.", "The strongest bonds set the cubic forces' share, which says little of a loosely held atom.", "The carriers' medians are weighted by the heat that each mode carries, and that of the free path needn't be the product of the other two. These medians follow whichever modes still carry the heat, so more scattering can raise them.", "Branches are counted from the lowest at each wavevector.", "The phonons' mesh has 2,023 wavevectors, and a listed mode's share of the heat is that of all its equivalent wavevectors together. The modes nearest Γ also stand for the longer waves that the mesh misses, so their shares, and those of the lowest frequencies, depend on the mesh. The four-phonon rates are sampled at random, so the lifetime and share of a mode that is scattered mostly that way can be far off.", "Tunnelling between branches is in the conductivity, and is left out of the shares of the heat and of the medians.", "An element's sites are numbered in the order in which the structure lists them.", "Wavevectors q are in the reciprocal axes of the conventional cell.", "The remaining notes are on the crystal's structure and ground state.", "The gap in r²SCAN is typically 20 to 30% too narrow, by our tests."], "structure": {"cell": {"a": 3.913, "c": 9.589}, "sites": [["Ca", "2d", "1/3", "2/3", 0.3252], ["Mg", "1a", 0, 0, 0], ["S", "1b", 0, 0, 0.5], ["S", "2d", "1/3", "2/3", 0.8507]], "relaxed_in": "r²SCAN", "starting_structure": "a calculated one from the Open Quantum Materials Database"}, "values": {"conductivity_W_per_m_K": 8.9, "conductivity_by_axis_W_per_m_K": {"a": 8.3, "b": 8.3, "c": 10}, "isotopically_pure_conductivity_W_per_m_K": 9.1, "conductivity_in_100_nm_grains_W_per_m_K": 6.8, "conductivity_by_axis_within_one_100_nm_grain_W_per_m_K": {"a": 6.6, "b": 6.6, "c": 7.2}, "frequency_below_which_heat_is_carried_in_100_nm_grains_cm-1": {"50%": 137, "90%": 244}, "percent_of_heat_by_the_lowest_three_branches_in_100_nm_grains": 48, "lattice_thermal_diffusivity_mm2_per_s": 4.9, "isochoric_heat_capacity_MJ_per_m3_K": 1.79, "heat_carriers": {"median_free_path_nm": 16, "median_speed_km_per_s": 3.2, "median_lifetime_ps": 4.6, "percent_of_heat_capacity_that_carries_half_the_heat": 4.9}, "frequency_below_which_heat_is_carried_cm-1": {"50%": 124, "90%": 227}, "percent_of_heat_by_frequency_cm-1": {"0 to 50": 17, "50 to 100": 20, "100 to 150": 30, "150 to 200": 17, "200 to 250": 9, "250 to 300": 5, "over 300": 2}, "percent_of_heat_by_branch": {"1": 20, "2": 18, "3": 18, "4": 6, "5": 7, "6": 4, "7 to 18": 26}, "modes_that_carry_the_most_heat": [{"branch": 2, "at": "q = (1/17, 0, 1/7)", "equivalent_wavevectors": 6, "frequency_cm-1": 30, "speed_km_per_s": 3.8, "lifetime_ps": 130, "percent_of_heat": 3.5}, {"branch": 3, "at": "q = (0, 0, 1/7)", "equivalent_wavevectors": 2, "frequency_cm-1": 34, "speed_km_per_s": 6.8, "lifetime_ps": 91, "percent_of_heat": 2.8}, {"branch": 1, "at": "q = (1/17, 0, 1/7)", "equivalent_wavevectors": 6, "frequency_cm-1": 29, "speed_km_per_s": 3.8, "lifetime_ps": 75, "percent_of_heat": 1.9}, {"branch": 3, "at": "q = (1/17, 0, 0)", "equivalent_wavevectors": 6, "frequency_cm-1": 39, "speed_km_per_s": 6.7, "lifetime_ps": 16, "percent_of_heat": 1.6}, {"branch": 3, "at": "q = (0, 1/17, 1/7)", "equivalent_wavevectors": 6, "frequency_cm-1": 52, "speed_km_per_s": 6.8, "lifetime_ps": 18, "percent_of_heat": 1.4}, {"branch": 1, "at": "q = (0, 1/17, 2/7)", "equivalent_wavevectors": 6, "frequency_cm-1": 45, "speed_km_per_s": 3.9, "lifetime_ps": 64, "percent_of_heat": 1.4}, {"branch": 1, "at": "q = (0, 1/17, 1/7)", "equivalent_wavevectors": 6, "frequency_cm-1": 30, "speed_km_per_s": 3.9, "lifetime_ps": 28, "percent_of_heat": 0.8}, {"branch": 1, "at": "q = (1/17, 1/17, 3/7)", "equivalent_wavevectors": 12, "frequency_cm-1": 69, "speed_km_per_s": 3.6, "lifetime_ps": 23, "percent_of_heat": 0.8}], "heat_capacity_weighted_anharmonic_linewidth_percent_of_frequency": 1.3, "cubic_forces_at_classical_thermal_displacements_percent_of_harmonic": 17, "four_phonon_percent_of_heat_carrying_phonons_scattering": 18, "tunnelling_percent_of_conductivity": 4}, "ground_state": {"method": "r²SCAN", "program": "dft", "energy_above_hull_meV_per_atom": 26, "magnetic_order": "none"}, "notes_on_the_results": {"notes": ["The conductivity would be 32% higher without four-phonon scattering, and 2% lower in the relaxation-time approximation.", "Our own correction for the longest sound waves, which phono3py's mesh samples poorly, gives 5% of the conductivity.", "The grains' walls are taken to scatter every phonon. The conductivity in grains includes 0.37 W/(m K) of tunnelling, which was calculated again with the walls' scattering added to the modes' widths. The values by axis within one grain include tunnelling.", "Tunnelling isn't calculated again for the mean values without four-phonon scattering and with one isotope of each element, but is held at 0.37 W/(m K).", "By the fitted force constants, the lowest optical mode at Γ is 128 cm⁻¹, moving the atoms mostly perpendicular to c, with 61% of its kinetic energy on Ca and 39% on S (39% on S2); and the lowest mode of the waves that double the cell, at A, is 66 cm⁻¹, moving the atoms mostly perpendicular to c, with 57% of its kinetic energy on Ca and 43% on S (26% on S1 and 18% on S2). A mode can be low because its atoms are heavy, so these shares needn't show which atom is held most loosely.", "A separate calculation of its harmonic spectrum, by frozen waves, found no imaginary mode at its own wavevectors."]}, "run_times": {"this_property": ["Drawing of randomly displaced supercells: 1 s on 4 vCPUs (AMD EPYC).", "r²SCAN single point, 122 runs: from 7 s (18 atoms, 20 k-points) to 18 s (30 atoms, 12 k-points) on 4 vCPUs (AMD EPYC), summing to 26 min.", "r²SCAN single point, 6 runs: from 7 s (18 atoms, 48 k-points) to 13 s (30 atoms, 36 k-points) on 16 vCPUs, summing to 62 s.", "r²SCAN DFPT permittivity and Born charges with their ground state (6 atoms, 72 k-points, further k-points of its own for the field's response): 21 s on 4 vCPUs (AMD EPYC).", "phono3py and FourPhonon, phonon Boltzmann transport with three-phonon scattering and randomly sampled four-phonon processes, after a fit of force constants to given forces (6 atoms, 2,023 three-phonon q-points): 3.0 min on 16 vCPUs (AMD EPYC).", "Together these used 2.8 vCPU-hours."]}}